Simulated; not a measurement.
{"formula": "Ba3Ga2Sn7", "space_group": "P2/m", "property": "relaxed structure and formation energy", "method": {"name": "r²SCAN", "program": "dft", "known_error": "On alloys and other crystals with few anions or none in our tests, it missed measured formation enthalpies by 0.05 eV per atom and volumes by 1.5% on average. Its competing phases and elements may have used any of our builds. Put on one zero, their energies agreed within 0.13 meV per atom in nine of ten, but about one magnetic run in fifty ended in another state."}, "notes": ["The values with spin–orbit coupling rest on a further run, with no atom moved. All the others leave it out.", "The hull is built from a list of measured and predicted phases of these elements, in the same method. Most of those were relaxed by a learned potential and then loosely by DFT, which in a few left the potential's cell as it was.", "The states at the Fermi level are averaged over about 0.1 eV.", "A label such as Ba1 counts that element's sites, in the structure's order.", "The formation energy is relative to bcc Ba, α-Ga and grey Sn.", "Our list of phases has no other structure of this formula, so none was compared.", "r²SCAN puts grey tin, the reference for Sn, about 0.1 eV per atom too far below white tin, the metal (against the real difference in Mehl et al., arXiv:2010.07168). So a metal's formation energy can be about 0.1 eV too high for each Sn atom, as our fit to measured intermetallics also finds, with a wide scatter. That changes its energy above the hull only where elemental Sn is a competing phase."], "values": {"formation_energy_eV_per_atom": -0.422, "energy_above_hull_meV_per_atom": 119, "cohesive_energy_eV_per_atom": 3.31, "band_gap_eV": 0.0, "states_at_fermi_level_per_eV_per_atom": 0.45, "unenhanced_sommerfeld_coefficient_mJ_per_K2_per_mol_of_atoms": 1.06, "density_g_per_cm3": 6.25, "volume_Å3_per_atom": 30.59, "magnetic_order": "none", "formation_energy_with_spin_orbit_eV_per_atom": -0.424, "band_gap_with_spin_orbit_eV": 0.0, "states_at_fermi_level_with_spin_orbit_per_eV_per_atom": 0.45, "dimensions_of_bonding": 3, "is_polar": false, "nearest_neighbours_Å": {"Ga–Sn": 2.71, "Sn–Sn": 2.89, "Ba–Sn": 3.54}, "neighbours": {"Ba1": "12 Sn at 3.54 Å", "Ba2": "10 Sn at 3.71 to 3.78 Å and 4 Ga (2 at 3.81 and 2 at 3.82 Å)", "Ga": "5 Sn at 2.71 to 2.88 Å and 5 Ba (2 at 3.81, 2 at 3.82 and 1 at 3.90 Å)", "Sn1": "8 Sn (2 at 3.52, 2 at 3.53 and 4 at 3.56 Å) and 4 Ba at 3.54 Å", "Sn2": "1 Ga at 2.71 Å, 2 Sn at 2.89 Å and 6 Ba (2 at 3.71, 2 at 3.75 and 2 at 3.76 Å)", "Sn3 and Sn4": "2 Ga at 2.84 to 2.88 Å (122° apart), 6 Sn at 3.52 to 3.56 Å and 4 Ba at 3.54 to 3.78 Å [distorted cuboctahedron]"}, "lowest_mixture_of_other_formulas": [{"formula": "BaSn2", "space_group": "P-3m1", "share_of_atoms": 0.625, "formation_energy_eV_per_atom": -0.696, "structure_is_from": "the Materials Project"}, {"formula": "BaGa4", "space_group": "I4/mmm", "share_of_atoms": 0.208, "formation_energy_eV_per_atom": -0.509, "structure_is_from": "the Materials Project"}, {"formula": "Sn", "share_of_atoms": 0.167}], "energy_above_that_mixture_meV_per_atom": 119}, "structure": {"cell": {"a": 4.975, "b": 5.025, "c": 14.884, "beta": 99.49}, "sites": [["Ba", "1a", 0, 0, 0], ["Ba", "2n", 0.318, 0.5, 0.636], ["Ga", "2m", 0.1319, 0, 0.2656], ["Sn", "1e", 0.5, 0.5, 0], ["Sn", "2m", 0.2252, 0, 0.45], ["Sn", "2m", 0.4147, 0, 0.8284], ["Sn", "2n", 0.0855, 0.5, 0.1699]], "relaxed_in": "r²SCAN", "before_relaxation": {"source": "a calculated one from the Alexandria database", "space_group": "P2/m", "cell": {"a": 4.735, "b": 5.048, "c": 15.912, "beta": 97.07}, "sites": [["Ba", "1a", 0, 0, 0], ["Ba", "2n", 0.3187, 0.5, 0.6374], ["Ga", "2m", 0.1157, 0, 0.2682], ["Sn", "1e", 0.5, 0.5, 0], ["Sn", "2m", 0.2267, 0, 0.4464], ["Sn", "2m", 0.4278, 0, 0.8343], ["Sn", "2n", 0.0828, 0.5, 0.1672]]}}, "notes_on_the_results": {"notes": ["DFT reaches this structure both by itself and after a learned potential has taken the relaxation's first steps. No distortion of lower symmetry was looked for, except any that an order of spins or orbitals brings, so the crystal may be unstable against one.", "The crystal's structure is within 0.1 Å of space group Cmmm.", "No lower state came from starting with parallel or opposed spins."]}, "run_times": {"relaxation_and_ground_state": ["The learned potential PET-MAD, first guess at the structure, which DFT may not use (12 atoms): 14 s on 4 vCPUs (AMD EPYC).", "r²SCAN single point, 5 runs (12 atoms): from 10 s (100 k-points, light settings) to 46 s (30 k-points, spin-polarised) on 4 vCPUs, summing to 94 s.", "r²SCAN single point, 7 runs (spin-polarised, light settings): from 7 s (12 atoms, 100 k-points) to 40 s (24 atoms, 48 k-points) on 16 vCPUs, summing to 2.4 min.", "r²SCAN relaxation, 6 runs (12 atoms): from 13 s (50 k-points, 4 steps) to 56 s (112 k-points, 14 steps) on 16 vCPUs, summing to 2.7 min.", "r²SCAN single point with band energies (12 atoms, 120 k-points, bands at 195 k-points): 42 s on 16 vCPUs (Intel Xeon).", "r²SCAN single point with density of states (12 atoms, 60 k-points, 480-point k-mesh for the density of states): 14 s on 16 vCPUs (AMD EPYC).", "r²SCAN+SOC single point with density of states (12 atoms, 60 k-points, 480-point k-mesh for the density of states): 45 s on 16 vCPUs (AMD EPYC).", "Together these used 1.9 vCPU-hours."]}}